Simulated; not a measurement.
{"formula": "Rb2CdPuSe4", "space_group": "P2/m", "property": "effective masses", "method": {"name": "r²SCAN+rVV10 without spin–orbit coupling or phonons, as the bare bands' conductivity masses, averaged over each edge's carriers at 300 K", "program": "The DFT code and BoltzTraP2 26.3.1", "known_error": "We have no test on magnets or on bands as narrow as its electrons', whose masses depend strongly on the functional, and whose real carriers often hop as small polarons."}, "notes": ["A carrier's mass is the harmonic mean over directions.", "The distance to the next band is the least at one k-point, among the states within 0.1 eV of the edge.", "The moments are held in their order, which a real crystal may have lost at 300 K. Another order, even of nearly the same energy, can halve or double a heavy mass.", "In reality an actinide's 5f bands are much changed by spin–orbit coupling and by correlation, which are left out, so the figures for any edge that is made of them are only a rough guide.", "The remaining notes are on the crystal's structure and ground state.", "A partly filled 5f shell has several states in r²SCAN, and a calculation can end in one that is up to 0.1 eV per atom above the lowest, with another gap and another ranking of the magnetic orders.", "r²SCAN puts the filled 5f levels of plutonium too high and the empty ones too low, so the real gap may be much wider than r²SCAN's.", "With spin–orbit coupling a gap in r²SCAN+rVV10 is usually too narrow, so it needn't be nearer the real one than the gap without.", "r²SCAN+rVV10 can choose the wrong magnetic order, or give one to a crystal that really has none."], "caution": "Some of these results are doubtful; see the notes after them.", "values": {"electron_mass_mₑ": 13, "electron_masses_by_direction_mₑ": {"along b": 7.4, "at 2° from [10−1]": 15, "at 7° from [101]": 30}, "electron_density_of_states_mass_mₑ": 10, "effective_density_of_conduction_states_at_300_K_per_cm3": 7.9e+20, "distance_to_the_next_conduction_band_of_its_spin_eV": 0.0, "hole_mass_mₑ": 2.5, "hole_masses_by_direction_mₑ": {"normal to the bc plane": 1.6, "along b": 2.5, "along c": 5.2}, "hole_density_of_states_mass_mₑ": 5.8, "effective_density_of_valence_states_at_300_K_per_cm3": 3.5e+20, "distance_to_the_next_valence_band_of_its_spin_eV": 0.0}, "structure": {"cell": {"a": 7.157, "b": 4.228, "c": 8.285, "beta": 107.97}, "sites": [["Rb", "1a", 0, 0, 0], ["Rb", "1e", 0.5, 0.5, 0], ["Cd", "1f", 0, 0.5, 0.5], ["Pu", "1g", 0.5, 0, 0.5], ["Se", "2m", 0.235, 0, 0.6917], ["Se", "2n", 0.2753, 0.5, 0.3005]], "relaxed_in": "r²SCAN+rVV10", "starting_structure": "a calculated one from the Alexandria database"}, "ground_state": {"method": "r²SCAN+rVV10", "program": "dft", "energy_above_hull_meV_per_atom": 49, "magnetic_order": "antiferromagnetic"}, "notes_on_the_results": {"notes": ["The gap of these bands, 0.67 eV, is well under HSE06's, 1.15, so their edges may be other states than the real ones, or have other shapes.", "The magnetic cell is twice as large as the crystal's primitive cell. That folds the bands, so the next band can be the same one, brought from another wavevector.", "The remaining notes are on the crystal's structure and ground state.", "The ground state's moments on plutonium are the spins alone, without the orbital moments that spin–orbit coupling brings. The real moments on plutonium, and their order, may be quite different, or they may vanish."]}, "run_times": {"this_property": ["r²SCAN+rVV10 single point with band energies, 7 runs (16 atoms, 80 k-points, spin-polarised): from 42 s (bands at 10 k-points) to 8.6 min (bands at 320 k-points) on 16 vCPUs, summing to 27 min.", "BoltzTraP2, band interpolation and Boltzmann transport (16 atoms, 18 bands, 540 irreducible k-points): 34 s on 4 vCPUs (Intel Xeon).", "Together these used 7.2 vCPU-hours."]}}